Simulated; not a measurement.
{"formula": "CsInP2Se7", "space_group": "C2", "property": "Bader charges", "method": {"name": "r²SCAN+rVV10, with Bader's analysis of the density", "program": "our DFT code", "known_error": "In our tests on over 100 crystals, our DFT code's and VASP's mean charges of an element differed by 0.01 e in the median, and by about 0.3 e at most, in perchlorates, where our DFT code's match a calculation with all the electrons."}, "notes": ["Sites are numbered by element in the order of the structure's list, and are given only where an element's atoms differ by 0.05 e or more.", "A Bader charge is not an oxidation state: in a salt it's usually smaller, and in an alloy it also counts how the atoms share the space.", "Our own script averages the atoms' charges, and gives any maximum of the density on a bond between two like atoms of a non-metal or metalloid to those atoms.", "The remaining notes are on the crystal's structure and ground state.", "The gap in r²SCAN+rVV10 is typically 20 to 30% too narrow, by our tests."], "structure": {"cell": {"a": 9.321, "b": 10.39, "c": 6.832, "beta": 98.56}, "sites": [["Cs", "2a", 0, 0, 0], ["In", "2b", 0, 0.5994, 0.5], ["P", "4c", 0.196, 0.2531, 0.5887], ["Se", "2b", 0, 0.1186, 0.5], ["Se", "4c", 0.1338, 0.4187, 0.7537], ["Se", "4c", 0.1639, 0.6334, 0.199], ["Se", "4c", 0.1991, 0.7835, 0.6723]], "relaxed_in": "r²SCAN+rVV10", "starting_structure": "a calculated one from the Open Quantum Materials Database"}, "values": {"mean_charges_e": {"Cs": 0.83, "In": 1.26, "P": 0.53, "Se": -0.45}, "charges_of_unlike_sites_e": {"Se1": -0.28, "Se2": -0.48, "Se3": -0.49, "Se4": -0.47}, "mean_basin_volumes_Å3": {"Cs": 38.9, "In": 17.0, "P": 15.0, "Se": 34.3}}, "ground_state": {"method": "r²SCAN+rVV10", "program": "our DFT code", "energy_above_hull_meV_per_atom": 25, "magnetic_order": "none"}, "run_times": {"this_property": ["Our DFT code, r²SCAN+rVV10 single point with Bader charges (11 atoms, 120 k-points): 18 s on 16 vCPUs (Intel Xeon)."]}}